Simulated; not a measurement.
{"formula": "K2Pa2Te5", "space_group": "Cmce", "property": "magnetic ground state among collinear orders", "method": {"name": "r²SCAN+rVV10", "program": "dft", "known_error": "On compounds of Ce, Yb and the actinides in our tests, it told rightly whether a magnet has a net moment or is an antiferromagnet in 29 of 41, and gave moments to 30 of 43 that have no magnetic order. Its competing phases and elements may have used any of our builds. Put on one zero, their energies agreed within 0.13 meV per atom in nine of ten, but about one magnetic run in fifty ended in another state."}, "notes": ["The moments are spins alone, and a site's is that within a sphere whose radius is about 0.4 of its atom's shortest bond.", "A label such as Te1 counts that element's sites, in the structure's order.", "The values with spin–orbit coupling rest on a further run, with no atom moved and the spins started along c. All the others leave it out.", "Few compounds of Pa have been made, so a missing competing phase is likelier than usual.", "A partly filled 5f shell has several states in r²SCAN, and a calculation can end in one that is up to 0.1 eV per atom above the lowest, with another gap and another ranking of the magnetic orders.", "The moments on protactinium are the spins alone, without the orbital moment, which opposes the spin and is usually as large or larger. The real moments on protactinium, and their order, may be quite different, or they may vanish.", "With spin–orbit coupling a gap in r²SCAN+rVV10 is usually too narrow, so it needn't be nearer the real one than the gap without."], "caution": "Some of these results are doubtful; see the notes after them.", "values": {"magnetic_order": "ferromagnetic", "kind_of_order_is_decided_in_this_method": false, "net_moment_μB_per_formula_unit": 2.0, "magnetisation_T": 0.076, "site_moments_μB": {"Pa": 0.98, "Te1": -0.06, "Te2": -0.05}, "with_spin_orbit": {"sizes_of_spin_moments_μB": {"Pa": 0.87}, "net_spin_moment_μB_per_formula_unit": 1.86}, "without_it_on_the_same_k_points": {"sizes_of_spin_moments_μB": {"Pa": 0.98}, "net_spin_moment_μB_per_formula_unit": 2.0}, "list_of_orders": [{"order": "spins opposed in none of the Pa–Pa pairs at 3.65 Å, none at 4.53 Å, none at 6.31 Å, none at 6.60 Å and all at 8.61 Å", "energy_meV_per_magnetic_atom": 0.0}, {"order": "parallel spins", "energy_meV_per_magnetic_atom": 0}, {"order": "spins opposed in none of the Pa–Pa pairs at 3.65 Å, half at 4.53 Å, all at 6.31 Å, all at 6.60 Å and half at 8.61 Å", "energy_meV_per_magnetic_atom": 1.2}, {"order": "spins opposed in none of the Pa–Pa pairs at 3.65 Å, all at 4.53 Å, none at 6.31 Å, none at 6.60 Å and all at 8.61 Å", "energy_meV_per_magnetic_atom": 6.0}]}, "structure": {"cell": {"a": 16.935, "b": 8.509, "c": 8.473}, "sites": [["K", "8d", 0.204, 0, 0], ["Pa", "8f", 0, 0.1457, 0.3423], ["Te", "4a", 0, 0, 0], ["Te", "16g", 0.1184, 0.1499, 0.6471]], "relaxed_in": "r²SCAN+rVV10", "starting_structure": "a calculated one from the Alexandria database"}, "ground_state": {"method": "r²SCAN+rVV10", "program": "dft", "energy_above_hull_meV_per_atom": 2}, "notes_on_the_results": {"notes": ["By their coarse meshes of k-points, the list's energies can be several meV off.", "The magnetic order is undecided, since the lowest states are too close to rank with confidence. One of them has opposed spins and no net moment, and the values are for another. The pairs that Te bridges at over 140° are Pa–Te–Pa at 6.31 Å (180°) and 6.60 Å (180°).", "This is the lowest state found from 13 collinear starts. The list's distances and energies, per Pa, are from rougher runs with fewer k-points, on the structure relaxed from parallel spins. With the full k-points, and relaxed only where that promised a gain, the best other state lies within 0.1 meV per Pa of it. The list leaves out further states, from +6.1 up.", "In r²SCAN+rVV10, a gap as narrow as this crystal's is often half the real one, or less."]}}